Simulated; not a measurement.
{"formula": "Rb2CaThTe4", "space_group": "P2/m", "property": "Bader charges", "method": {"name": "r²SCAN+rVV10, with Bader's analysis of the density", "program": "our DFT code", "known_error": "In our tests on over 100 crystals, our DFT code's and VASP's mean charges of an element differed by 0.01 e in the median, and by about 0.3 e at most, in perchlorates, where our DFT code's match a calculation with all the electrons."}, "notes": ["Sites are numbered by element in the order of the structure's list, and are given only where an element's atoms differ by 0.05 e or more.", "A Bader charge is not an oxidation state: in a salt it's usually smaller, and in an alloy it also counts how the atoms share the space.", "Our own script averages the atoms' charges, and gives any maximum of the density on a bond between two like atoms of a non-metal or metalloid to those atoms.", "The values leave out spin–orbit coupling.", "The remaining notes are on the crystal's structure and ground state.", "The gap in r²SCAN+rVV10 is typically 20 to 30% too narrow, by our tests.", "With spin–orbit coupling a gap in r²SCAN+rVV10 is usually too narrow, so it needn't be nearer the real one than the gap without."], "structure": {"cell": {"a": 7.947, "b": 4.639, "c": 8.827, "beta": 107.58}, "sites": [["Rb", "1a", 0, 0, 0], ["Rb", "1e", 0.5, 0.5, 0], ["Ca", "1f", 0, 0.5, 0.5], ["Th", "1g", 0.5, 0, 0.5], ["Te", "2m", 0.2425, 0, 0.7045], ["Te", "2n", 0.2695, 0.5, 0.2932]], "relaxed_in": "r²SCAN+rVV10", "starting_structure": "a calculated one from the Alexandria database"}, "values": {"mean_charges_e": {"Rb": 0.78, "Ca": 1.48, "Th": 2.09, "Te": -1.28}, "charges_of_unlike_sites_e": {"Te1": -1.31, "Te2": -1.25}, "mean_basin_volumes_Å3": {"Rb": 30.0, "Ca": 15.1, "Th": 24.3, "Te": 52.7}}, "ground_state": {"method": "r²SCAN+rVV10", "program": "our DFT code", "energy_above_hull_meV_per_atom": 0, "magnetic_order": "none"}, "run_times": {"this_property": ["Our DFT code, r²SCAN+rVV10 single point with Bader charges (8 atoms, 140 k-points): 45 s on 4 vCPUs (Intel Xeon)."]}}